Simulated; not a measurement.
{"formula": "AuV2O6", "space_group": "Ibam", "property": "effective masses", "method": {"name": "r²SCAN+U without spin–orbit coupling or phonons, as the bare bands' conductivity masses, averaged over each edge's carriers at 300 K", "program": "The DFT code and BoltzTraP2 26.3.1"}, "notes": ["A carrier's mass is the harmonic mean over directions.", "The distance to the next band is the least at one k-point, among the states within 0.1 eV of the edge.", "Spin–orbit coupling on its heavy atoms can change the masses markedly.", "The moments are held in their order, which a real crystal may have lost at 300 K. Another order, even of nearly the same energy, can halve or double a heavy mass.", "These masses can depend strongly on the U, and with the same U two codes differed by a quarter in one of our tests. Real carriers in such a crystal may hop as small polarons, which are left out.", "Coordinates of k are in the reciprocal axes of the conventional cell.", "The remaining notes are on the crystal's structure and ground state.", "With spin–orbit coupling a gap in r²SCAN+U is usually too narrow, so it needn't be nearer the real one than the gap without.", "r²SCAN+U can choose the wrong magnetic order, or give one to a crystal that really has none."], "caution": "Some of these results are doubtful; see the notes after them.", "structure": {"cell": {"a": 5.836, "b": 13.86, "c": 6.591}, "sites": [["Au", "4a", 0, 0, 0.25], ["V", "8j", 0.2412, 0.3216, 0], ["O", "8j", 0.0205, 0.7428, 0], ["O", "16k", 0.2388, 0.1107, 0.2906]], "relaxed_in": "r²SCAN+U (U = 1 eV on V)", "starting_structure": "a calculated one from the Alexandria database"}, "values": {"electron_mass_mₑ": 5.8, "electron_masses_by_direction_mₑ": {"along c": 3.2, "along b": 6.4, "along a": 21}, "electron_density_of_states_mass_mₑ": 9.3, "effective_density_of_conduction_states_at_300_K_per_cm3": 7.1e+20, "conduction_bottom_at": "near k = (0, 0, 0.35)", "distance_to_the_next_conduction_band_of_its_spin_eV": 0.42, "hole_mass_mₑ": 5.6, "hole_masses_by_direction_mₑ": {"along c": 2.5, "along b": 9.6, "along a": 27}, "hole_density_of_states_mass_mₑ": 9.2, "effective_density_of_valence_states_at_300_K_per_cm3": 7e+20, "valence_top_at": "near k = (0, 0, 0.61)", "distance_to_the_next_valence_band_of_its_spin_eV": 1.29}, "ground_state": {"method": "r²SCAN+U", "program": "dft", "energy_above_hull_meV_per_atom": 107, "magnetic_order": "antiferromagnetic"}, "notes_on_the_results": {"notes": ["HSE06 puts the conduction bottom at Γ, so the electrons' masses may differ from these.", "The gap of these bands, 0.60 eV, is well under HSE06's, 1.63, so their edges may be other states than the real ones, or have other shapes.", "The remaining notes are on the crystal's structure and ground state.", "Another structure of this formula, one built by analogy with a form of CuV₂O₆, in space group P-1, lies 54 meV per atom below the crystal.", "The crystal has moments on Au, which has no U, and in our tests on such compounds the gap in r²SCAN+U was typically a third of HSE06's."], "on_the_method": {"known_error": "We have no test on magnets or on bands as narrow as its electrons' and holes', whose masses depend strongly on the functional and the U, and whose real carriers often hop as small polarons."}}, "run_times": {"this_property": ["r²SCAN+U single point with band energies, 6 runs (18 atoms, 147 k-points, spin-polarised): from 14 s (bands at 1 k-point) to 2.2 min (bands at 320 k-points) on 16 vCPUs, summing to 5.9 min.", "BoltzTraP2, band interpolation and Boltzmann transport (18 atoms, 6 bands, 305 irreducible k-points): 4 s on 4 vCPUs (Intel Xeon).", "Together these used 94 vCPU-minutes."]}}